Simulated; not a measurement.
{"formula": "BiMnGeO5", "space_group": "C2/c", "property": "Bader charges", "method": {"name": "r²SCAN+U (U = 1.7 eV on Mn), with Bader's analysis of the density", "program": "our DFT code", "known_error": "In our tests on over 100 crystals, our DFT code's and VASP's mean charges of an element differed by 0.01 e in the median, and by about 0.3 e at most, in perchlorates, where our DFT code's match a calculation with all the electrons."}, "notes": ["Sites are numbered by element in the order of the structure's list, and are given only where an element's atoms differ by 0.05 e or more.", "A Bader charge is not an oxidation state: in a salt it's usually smaller, and in an alloy it also counts how the atoms share the space.", "Our own script averages the atoms' charges, and gives any maximum of the density on a bond between two like atoms of a non-metal or metalloid to those atoms.", "The values leave out spin–orbit coupling.", "The remaining notes are on the crystal's structure and ground state.", "In our tests on oxides, the gap in r²SCAN with a U missed measured ones by 0.5 eV on average, and was about as often too wide as too narrow.", "r²SCAN+U can choose the wrong magnetic order, or give one to a crystal that really has none."], "values": {"mean_charges_e": {"Bi": 2.03, "Mn": 1.88, "Ge": 2.44, "O": -1.27}, "charges_of_unlike_sites_e": {"O1": -1.19, "O2": -1.3, "O3": -1.28}, "mean_basin_volumes_Å3": {"Bi": 17.5, "Mn": 8.2, "Ge": 7.8, "O": 13.4}}, "structure": {"cell": {"a": 6.609, "b": 9.536, "c": 6.959, "beta": 113.32}, "sites": [["Bi", "4e", 0, 0.3063, 0.25], ["Mn", "4a", 0, 0, 0], ["Ge", "4e", 0, 0.6619, 0.25], ["O", "4e", 0, 0.0797, 0.25], ["O", "8f", 0.1079, 0.2287, 0.6084], ["O", "8f", 0.1966, 0.4447, 0.9354]], "relaxed_in": "r²SCAN+U (U = 1.7 eV on Mn)", "starting_structure": "a calculated one from the Alexandria database"}, "ground_state": {"method": "r²SCAN+U", "program": "our DFT code", "energy_above_hull_meV_per_atom": 16, "magnetic_order": "antiferromagnetic"}, "run_times": {"this_property": ["Our DFT code, r²SCAN+U single point with Bader charges (32 atoms, 96 k-points, spin-polarised): 44 s on 16 vCPUs (AMD EPYC)."]}}